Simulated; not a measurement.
{"formula": "Mg3Bi2", "space_group": "P-3m1", "property": "quasiparticle band gap", "method": {"name": "G₀W₀ from HSE06, without phonons or spin–orbit coupling", "program": "dft", "known_error": "We have no test from so narrow a gap in HSE06, and in our tests on nine simple compounds of Tl, Pb or Bi, G₀W₀ from r²SCAN was 0.7 eV too wide on average without spin–orbit coupling."}, "notes": ["Spin–orbit coupling on Bi can narrow the gap by tenths of an eV or more where its p or d states form a band edge, above all a degenerate one.", "The DFT code gives the quasiparticle levels, and our own scripts extrapolate them in plane waves and k-points and interpolate them onto a denser mesh of k-points.", "Coordinates of k are in the reciprocal axes of the conventional cell."], "caution": "Some of these results are doubtful; see the notes after them.", "values": {"band_gap_eV": 0.46, "gap_type": "indirect", "valence_top_at": "Γ", "conduction_bottom_at": "near k = (0.43, 0, 0.33)", "least_direct_gap_eV": 0.56, "least_direct_gap_at": "Γ", "numerical_error_eV": 0.07, "quasiparticle_weight_at_valence_top": 0.76, "quasiparticle_weight_at_conduction_bottom": 0.76, "gap_between_the_same_states_in_HSE06_eV": 0.24, "gap_between_the_same_states_with_bare_exchange_eV": 3.7, "band_gap_with_spin_orbit_eV": null}, "measured": ["Measured on Mg3Bi2 (amorphous): band gap 0.15 eV (film).", "Measured on Mg3Bi2 (amorphous): optical gap 0.42 eV (film, annealed at 200 K, 40.4 at.% Bi, optical absorption)."], "structure": {"cell": {"a": 4.647, "c": 7.373}, "sites": [["Mg", "1a", 0, 0, 0], ["Mg", "2d", "1/3", "2/3", 0.3711], ["Bi", "2d", "1/3", "2/3", 0.7773]], "relaxed_in": "r²SCAN+rVV10", "starting_structure": "a calculated one from the Materials Project"}, "ground_state": {"method": "r²SCAN+rVV10", "program": "dft", "energy_above_hull_meV_per_atom": 0, "band_gap_eV": 0.26, "band_gap_with_spin_orbit_eV": 0.0, "magnetic_order": "none"}, "notes_on_the_results": {"notes": ["On 100 k-points, with the screening and the empty bands cut off at 100 eV, G₀W₀'s gap is an unconverged 0.30 eV. Extrapolating the mesh, from 48 and 100 points, changes that by +0.05 eV. Extrapolating the basis, by runs with harder PAW files and cutoffs of up to 260 eV on a coarser mesh, and by a remainder that is fitted to higher cutoffs in small cells, changes it by +0.12 eV. An edge lies between the mesh's points, where the correction is interpolated. The numerical error is about ±0.07 eV, mostly from the basis.", "A gap as narrow as HSE06's screens too strongly, and one step of GW from it is unreliable.", "The gap with spin–orbit coupling isn't given as a value. The coupling leaves r²SCAN with little or no gap. Adding its shifts all the same would leave no gap, which may be far out.", "The remaining notes are on the crystal's structure and ground state.", "Spin–orbit coupling takes the ground state's density of states at the Fermi level from 0.00 to 0.03 per eV per atom."]}, "run_times": {"this_property": ["G₀W₀@HSE06 quasiparticle energies with their ground state, 2 runs (5 atoms, 343 bands, 100 eV screening cutoff): 14 s (9 k-points) and 33 s (48 k-points) on 4 vCPUs (AMD EPYC).", "G₀W₀@HSE06 quasiparticle energies with their ground state, 4 runs (5 atoms): from 11 s (9 k-points, 375 bands, 105 eV screening cutoff) to 21 s (9 k-points, 1,351 bands, 260 eV screening cutoff) on 16 vCPUs (AMD EPYC), summing to 66 s.", "r²SCAN+rVV10 single point with band energies, 2 runs (5 atoms, 240 k-points): 6 s (bands at 24 k-points) and 6 s (bands at 2 k-points) on 4 vCPUs (AMD EPYC).", "r²SCAN single point, 2 runs (5 atoms): 4 s (75 k-points) and 11 s (320 k-points) on 4 vCPUs (Intel Xeon).", "r²SCAN single point with band energies, 4 runs (5 atoms, 240 k-points): from 4 s (bands at 4 k-points) to 10 s (bands at 118 k-points) on 4 vCPUs, summing to 24 s.", "r²SCAN+SOC single point with band energies (5 atoms, 144 k-points, with a search for the band edges over many further k-points): 7 s on 16 vCPUs (AMD EPYC).", "r²SCAN single point with band energies (5 atoms, 240 k-points, bands at 3 k-points): 6 s on 4 vCPUs (AMD EPYC).", "Together these used 26 vCPU-minutes."]}}